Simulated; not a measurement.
{"formula": "NaGa(NH2)4", "space_group": "P2_1/c", "property": "surface energy and band edges", "of": {"face": "(0 1 0)", "termination": "2 H (out of N6H4), with N (out of NaGaNH2) at 0.43 Å, 2 H at 1.86 Å, H at 2.18 Å, NaGaH2 (out of NaGaNH2) at 2.39 Å, H at 2.54 Å, N6H2 (out of N6H4) at 2.86 Å, H at 3.18 Å and NaGaNH2 at 3.32 Å beneath it as cut"}, "method": {"name": "r²SCAN+rVV10 on a slab, with HSE06 for the band edges that are marked so", "program": "dft", "known_error": "In our tests on ten faces, ionisation energies were on average 0.4 eV off in HSE06 and 0.8 in r²SCAN, and up to 1.1 and 1.7 too low (MgO), and seven faces' affinities 0.3 and 0.4 eV off on average, and up to 0.9 and 1.2; the surface energy is untested."}, "notes": ["The band edges are the crystal's own, and leave out the face's states in the gap.", "Layers, chains or molecules can stay where the learned potential left them, with forces under the limit, so the outer atoms' moves are unsure.", "The cut isn't flat, but goes round some atoms.", "The cut breaks 4.3 Na–N (2.40 to 2.48 Å) bonds per nm², for the two new faces together.", "The slab is bare and stoichiometric. A learned potential (PET-OMat) chose its cut and starting positions, from which r²SCAN+rVV10 relaxed it, with its middle held. A reconstruction may have been missed.", "The remaining notes are on the crystal's structure and ground state.", "The gap in r²SCAN+rVV10 is typically 20 to 30% too narrow, by our tests."], "caution": "Some of these results are doubtful; see the notes after them.", "structure": {"cell": {"a": 7.211, "b": 5.69, "c": 13.078, "beta": 94.91}, "sites": [["Na", "4e", 0.1888, 0.3241, 0.1725], ["Ga", "4e", 0.2776, 0.6597, 0.3568], ["N", "4e", 0.0834, 0.7581, 0.4402], ["N", "4e", 0.2294, 0.7456, 0.2154], ["N", "4e", 0.2508, 0.177, 0.8555], ["N", "4e", 0.5266, 0.7521, 0.403], ["H", "4e", 0.1117, 0.5757, 0.9657], ["H", "4e", 0.0967, 0.6602, 0.5056], ["H", "4e", 0.191, 0.2366, 0.918], ["H", "4e", 0.0984, 0.6931, 0.6962], ["H", "4e", 0.3181, 0.8692, 0.1918], ["H", "4e", 0.3718, 0.2681, 0.8535], ["H", "4e", 0.53, 0.5729, 0.92], ["H", "4e", 0.4361, 0.1734, 0.0283]], "relaxed_in": "r²SCAN+rVV10", "starting_structure": "a calculated one from the Materials Project", "slab": {"atoms": 168, "thickness_A": 17.1, "surface_cell": {"a": 7.21, "b": 13.08, "gamma": 85.1}}}, "values": {"surface_energy_J_per_m2": 0.25, "ionisation_energy_eV": 5.76, "electron_affinity_eV": 2.34, "ionisation_energy_hse06_eV": 6.44, "electron_affinity_hse06_eV": 1.93, "gap_at_face_eV": 2.57, "filled_surface_states_above_valence_top_eV": 0.85, "tensile_surface_stress_averaged_over_directions_N_per_m": 0.1, "outer_atoms_move_out_from_slab_middle_A": {"H": -0.01}}, "ground_state": {"method": "r²SCAN+rVV10", "program": "dft", "energy_above_hull_meV_per_atom": 1, "magnetic_order": "none"}, "notes_on_the_results": {"notes": ["Relaxing moves H atoms by up to 2.3 Å, so the values are of a face that has rearranged, and may no longer end as it was cut.", "Another cut of this face, which the learned potential puts about as low or lower, wasn't calculated to the end or failed a check.", "The remaining notes are on the crystal's structure and ground state.", "The crystal's relaxation moved far from the starting structure."]}, "run_times": {"this_property": ["The learned potential PET-OMat, first guess at the structure, which DFT may not use (56 atoms): 20 s on 4 vCPUs (AMD EPYC).", "The learned potential PET-OMat, screening and relaxations of candidate slabs, 5 runs: from 12 s (at most 128 atoms) to 18 min (at most 200 atoms, 6 faces) on 16 vCPUs, summing to 48 min.", "r²SCAN+rVV10 relaxation in a fixed cell, 5 runs (cell with vacuum): from 35 s (56 atoms, 9 k-points, 17 steps) to 2.3 min (112 atoms, 6 k-points, 27 steps) on 16 vCPUs (AMD EPYC), summing to 7.8 min.", "r²SCAN+rVV10 single point, 9 runs: from 10 s (56 atoms, 36 k-points) to 37 s (168 atoms, 6 k-points, cell with vacuum) on 16 vCPUs (AMD EPYC), summing to 2.9 min.", "r²SCAN+rVV10 single point with band energies, 3 runs: from 7 s (56 atoms, 18 k-points, bands at 1 k-point) to 69 s (168 atoms, 6 k-points, bands at 17 k-points, cell with vacuum) on 16 vCPUs (AMD EPYC), summing to 85 s.", "HSE06 single point with band energies (56 atoms, 12 k-points, bands at 1 k-point): 19 s on 16 vCPUs (AMD EPYC).", "HSE06 single point (112 atoms, 2 k-points, cell with vacuum): 44 s on 16 vCPUs (AMD EPYC).", "Together these used 16 vCPU-hours.", "These runs were for 4 cuts of its faces together."]}}